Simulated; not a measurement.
{"formula": "Sc2CoZn3", "space_group": "R-3m", "property": "Bader charges", "method": {"name": "r²SCAN, with Bader's analysis of the density", "program": "our DFT code", "known_error": "In our tests on over 100 crystals, our DFT code's and VASP's mean charges of an element differed by 0.01 e in the median, and by about 0.3 e at most, in perchlorates, where our DFT code's match a calculation with all the electrons."}, "notes": ["A Bader charge is not an oxidation state: in a salt it's usually smaller, and in an alloy it also counts how the atoms share the space.", "Our own script averages the atoms' charges, and gives any maximum of the density on a bond between two like atoms of a non-metal or metalloid to those atoms.", "Electrons between the atoms, as in an electride, count as an atom's unless the density has a maximum there.", "The remaining notes are on the crystal's structure and ground state.", "r²SCAN puts the magnetic metals Cr, Fe and Co too low in energy beside many of their compounds, so one that has been made can seem unstable, most of all where that element is among its competing phases.", "r²SCAN can give a metal moments that are too large, or that the real one lacks, and can choose the wrong order."], "values": {"mean_charges_e": {"Sc": 1.46, "Co": -0.89, "Zn": -0.68}, "mean_basin_volumes_Å3": {"Sc": 12.0, "Co": 18.2, "Zn": 17.5}}, "structure": {"cell": {"a": 5.069, "c": 12.741}, "sites": [["Sc", "6c", 0, 0, 0.3736], ["Co", "3a", 0, 0, 0], ["Zn", "9d", 0.5, 0, 0.5]], "relaxed_in": "r²SCAN", "starting_structure": "a calculated one from the Alexandria database"}, "ground_state": {"method": "r²SCAN", "program": "our DFT code", "energy_above_hull_meV_per_atom": 37, "magnetic_order": "ferromagnetic"}, "run_times": {"this_property": ["Our DFT code, r²SCAN single point with Bader charges (6 atoms, 1,024 k-points, spin-polarised): 56 s on 4 vCPUs (AMD EPYC)."]}}